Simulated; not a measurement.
{"formula": "Pd2CuBi", "space_group": "P4/mmm", "property": "plasma frequency and Fermi velocity", "method": {"name": "r²SCAN", "program": "The DFT code and BoltzTraP2 26.3.1", "known_error": "In our tests on 28 metals, its plasma frequencies missed the measured ones by 13% in the median and were mostly too high, most of all in the magnets Fe and FeSn, at 1.7 and 2.6 times the measured."}, "notes": ["BoltzTraP2 interpolated the bands from 256 irreducible k-points. The sums over the Fermi surface are at 300 K, without spin–orbit coupling. The plasma frequency is Drude's, unscreened. All electrons are taken to have one mean free path λ, which isn't calculated. Correlations that make electrons heavier are left out."], "values": {"plasma_frequency_eV": 5.21, "rms_fermi_velocity_1e5_m_per_s": 7.49, "resistivity_times_mean_free_path_1e-16_ohm_m2": 14.2, "lowest_plasma_frequency_eV": 4.76, "highest_plasma_frequency_eV": 6.01, "resistivity_times_mean_free_path_along_best_axis_1e-16_ohm_m2": 10.9, "resistivity_times_mean_free_path_along_worst_axis_1e-16_ohm_m2": 16.8}, "structure": {"cell": {"a": 3.239, "c": 6.492}, "sites": [["Pd", "2g", 0, 0, 0.2124], ["Cu", "1c", 0.5, 0.5, 0], ["Bi", "1d", 0.5, 0.5, 0.5]], "relaxed_in": "r²SCAN", "starting_structure": "a calculated one from the Alexandria database"}, "ground_state": {"method": "r²SCAN", "program": "dft", "energy_above_hull_meV_per_atom": 135, "magnetic_order": "none"}, "notes_on_the_results": {"notes": ["The plasma frequency is 4.76 eV in the ab plane and 6.01 along c, with a root mean square of 5.21. On their own k-mesh, these sums have 0.31 states per eV and atom at the Fermi level.", "The resistivity times λ is 16.8 × 10⁻¹⁶ Ω m² in the ab plane and 10.9 along c, with a harmonic mean of 14.2."]}, "run_times": {"this_property": ["r²SCAN single point with band energies, 3 runs (4 atoms, 648 k-points): from 10 s (bands at 108 k-points) to 22 s (bands at 320 k-points) on 4 vCPUs (Intel Xeon), summing to 44 s.", "BoltzTraP2, band interpolation and Boltzmann transport, 2 runs (4 atoms, 4 bands): 12 s (108 irreducible k-points) and 12 s (256 irreducible k-points) on 4 vCPUs (Intel Xeon).", "Together these used 4.5 vCPU-minutes."]}}